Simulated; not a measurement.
{"formula": "CaMo2O2(PO4)2", "space_group": "C2/c", "property": "altermagnetism and spin splitting", "method": {"name": "r²SCAN+U (U = 2.7 eV on Mo)", "program": "dft", "known_error": "Its classing of a given order agreed with a second analysis for all 137 antiferromagnets in our tests, and r²SCAN overstated the largest splitting by 40% in the one metal that we set against photoemission (Yang et al., arXiv:2405.12575)."}, "notes": ["These values belong to the calculated collinear order, which may well not be the real one, and another order would have others.", "In the calculated order, spins are parallel out to 3.56 Å, and opposed in all of the Mo1–Mo2 pairs at 4.39 Å and in all of the Mo1–Mo1 pairs at 4.97 Å. An element's sites are numbered as they come in the structure. The real crystal's pattern can be another.", "The remaining notes are on the crystal's structure and ground state.", "The gap in r²SCAN+U may be too narrow, but a U on Mo or W can also open a gap in a crystal that is really a metal.", "r²SCAN+U can choose the wrong magnetic order, or give one to a crystal that really has none.", "With a U, an order of the d orbitals can distort a crystal far more than it really does."], "structure": {"cell": {"a": 12.135, "b": 7.459, "c": 9.944, "beta": 126.9}, "sites": [["Ca", "4e", 0, 0.3727, 0.25], ["Mo", "4a", 0, 0, 0], ["Mo", "4c", 0.25, 0.25, 0], ["P", "8f", 0.2051, 0.3744, 0.6583], ["O", "8f", 0.0932, 0.128, 0.9176], ["O", "8f", 0.131, 0.2165, 0.537], ["O", "8f", 0.1376, 0.151, 0.23], ["O", "8f", 0.158, 0.3958, 0.7721], ["O", "8f", 0.1604, 0.4599, 0.0444]], "relaxed_in": "r²SCAN+U (U = 2.7 eV on Mo)", "starting_structure": "a calculated one from the Alexandria database"}, "values": {"is_altermagnet": true, "largest_spin_moment_within_a_sphere_μB": 1.52, "wave_type": "d", "mean_splitting_in_the_top_1_eV_of_filled_states_eV": 0.435, "mean_splitting_in_the_bottom_1_eV_of_empty_states_eV": 0.16, "largest_splitting_in_those_filled_states_eV": 1.17, "is_clearly_below_other_sorts_of_order": false, "best_other_order_less_best_altermagnet_meV_per_magnetic_atom": null}, "ground_state": {"method": "r²SCAN+U", "program": "dft", "energy_above_hull_meV_per_atom": 3, "magnetic_order": "antiferromagnetic", "kind_of_order_is_decided_in_this_method": false}, "notes_on_the_results": {"notes": ["It is an altermagnet, of d-wave type. No translation or inversion takes one spin's atoms to the other's, but a twofold rotation does. So the two spins' bands are split, with a sign that changes across two surfaces through Γ. Of the orders that were searched, the best that isn't an altermagnet came out no higher than it. That compares the best order of each sort on the structure and k-points of the search's rougher runs, and so leaves out what each gains by relaxing. An order that alternates from cell to cell is no altermagnet. For each of the 5 distinct ways to double the cell, the one that is most like this order was also run, with no atom moved from this order's own relaxed structure. The lowest of those, which alternates across the (001) planes, lies 0.5 meV per Mo higher.", "The splittings leave out spin–orbit coupling, and are between each band and the same band of the other spin at its k-point. A mean splitting is over a mesh of 251 k-points that is skewed to keep off the planes where symmetry allows no splitting. The largest splitting found in the top 1 eV of the filled states is 1.17 eV, between −1.28 and −0.11 eV from the valence top, at the zone-boundary point k = (0.5, 0.5, −0.5). Bands are paired in order of energy, which understates a splitting where they cross. Here k is in the reciprocal axes of the conventional cell.", "Its class and wave type belong to the distorted crystal, and can be others in space group Fddd, with which the relaxation began.", "The remaining notes are on the crystal's structure and ground state.", "The crystal's relaxation began in space group Fddd with 30 atoms in the primitive cell, and didn't keep that symmetry."]}, "run_times": {"this_property": ["r²SCAN+U single point with band energies (30 atoms, 108 k-points, bands at 125 k-points, spin-polarised): 65 s on 16 vCPUs (AMD EPYC).", "r²SCAN+U single point, 6 runs (spin-polarised): from 24 s (30 atoms, 4×4×4 k-mesh) to 59 s (60 atoms, 32 k-points) on 16 vCPUs (AMD EPYC), summing to 4.5 min.", "Together these used 89 vCPU-minutes."]}}